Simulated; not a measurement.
{"formula": "BaRh2Ge4S6", "space_group": "Pbca", "property": "elastic stiffness", "method": {"name": "r²SCAN, from the stresses under strains of about 1% with the atoms relaxed, at 0 K", "program": "dft", "known_error": "In our tests of r²SCAN on semiconductors and insulators without moments, the bulk modulus was typically 6% from the measured one (167 crystals), and the shear modulus 4%, mostly too high (57)."}, "notes": ["The constants are the independent ones, in Voigt's notation, with x along a and y in the plane of a and b.", "The first three moduli are a polycrystal's, as Hill's means of Reuss's and Voigt's bounds, and they give the sound speeds and the Debye temperature. The hydrostatic bulk modulus is a single crystal's, in the limit of zero pressure. The minimum conductivity is Cahill's estimate of what vibrations alone would carry in the same solid fully disordered, at high temperature, and isn't the crystal's.", "An elastically stable crystal can still have unstable vibrations.", "The remaining notes are on the crystal's structure and ground state.", "The gap in r²SCAN is typically 20 to 30% too narrow, by our tests."], "structure": {"cell": {"a": 5.93, "b": 29.333, "c": 5.989}, "sites": [["Ba", "4a", 0, 0, 0], ["Rh", "8c", 0.0126, 0.2005, 0.4953], ["Ge", "8c", 0.0815, 0.6234, 0.9187], ["Ge", "8c", 0.1101, 0.6841, 0.3799], ["S", "8c", 0.0041, 0.5516, 0.0044], ["S", "8c", 0.0119, 0.1135, 0.9625], ["S", "8c", 0.1258, 0.2233, 0.8813]], "relaxed_in": "r²SCAN", "starting_structure": "a measured one from the Crystallography Open Database"}, "values": {"bulk_modulus_GPa": 79.7, "shear_modulus_GPa": 49.5, "young_modulus_GPa": 123, "poisson_ratio": 0.24, "elastically_stable": true, "elastic_constants_GPa": {"C11": 179, "C12": 29.5, "C13": 32.7, "C22": 189, "C23": 30.7, "C33": 164, "C44": 34.7, "C55": 42.0, "C66": 37.4}, "density_g_per_cm3": 5.27, "hydrostatic_bulk_modulus_GPa": 79.6, "bulk_modulus_bounds_GPa": [79.6, 79.8], "shear_modulus_bounds_GPa": [46.9, 52.1], "universal_anisotropy_index": 0.56, "bulk_over_shear_modulus": 1.61, "young_moduli_along_x_y_z_GPa": [169, 180, 155], "linear_compressibilities_along_x_y_z_per_TPa": [4.12, 3.91, 4.54], "longitudinal_sound_speed_km_per_s": 5.26, "transverse_sound_speed_km_per_s": 3.07, "mean_sound_speed_km_per_s": 3.4, "debye_temperature_K": 373, "minimum_lattice_thermal_conductivity_W_per_m_K": 0.86}, "measured": ["Measured on BaRh2Ge4S6 (orthorhombic): density 5.36 g/cm³ (calculated from X-ray cell)."], "ground_state": {"method": "r²SCAN", "program": "dft", "energy_above_hull_meV_per_atom": 13, "magnetic_order": "none"}, "run_times": {"this_property": ["r²SCAN relaxation in a fixed cell for the elastic constants, 3 runs (52 atoms, 25 k-points, 5 steps): 32 to 97 s each on 16 vCPUs (AMD EPYC), summing to 3.4 min.", "r²SCAN relaxation in a fixed cell for the elastic constants, 3 runs (52 atoms, 25 k-points, 5 steps): 5 s each on one H100 GPU, summing to 16 s.", "r²SCAN relaxation in a fixed cell for the elastic constants (52 atoms, 25 k-points, 3 steps): 2.0 min on 4 vCPUs (Intel Xeon Platinum 8488C).", "Together these used 62 vCPU-minutes and 16 s of an H100."]}}